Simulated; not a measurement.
{"formula": "Ti6GaSn2", "space_group": "P-62m", "property": "electric field gradients and quadrupole couplings", "method": {"name": "r²SCAN", "program": "dft", "known_error": "In our tests on 74 crystals, none a known magnet or with a U, 83 quadrupole couplings lay typically 10% from the measured ones, but small ones can be far off, and in four salts with nearly degenerate d orbitals Fe's Mössbauer splittings were mostly 1.6 to 3 times too large."}, "notes": ["The gradients are for atoms at rest. Vzz is the tensor's principal value of largest size. A coupling is the size of eQVzz/h, for the isotope's tabulated quadrupole moment Q (Stone, IAEA, INDC(NDS)-0833, 2021). A site's number counts its element's sites in the structure's order.", "Spin–orbit coupling is left out, which can move the gradients at and beside Sn. In our tests it moved some heavy elements' by next to nothing, and Bi's in Bi₂Se₃ by over half."], "caution": "Some of these results are doubtful; see the notes after them.", "values": {"sites": {"Ti1": {"Vzz_1e21_V_per_m2": 2.53, "asymmetry": 0.3, "isotope": "49Ti", "quadrupole_coupling_size_MHz": 15.1, "highest_NQR_line_MHz": 3.2}, "Ti2": {"Vzz_1e21_V_per_m2": -1.41, "asymmetry": 0.05, "isotope": "49Ti", "quadrupole_coupling_size_MHz": 8.44, "highest_NQR_line_MHz": 1.81}, "Ga": {"Vzz_1e21_V_per_m2": -3.09, "asymmetry": 0.08, "Vzz_axis": "along c", "isotope": "69Ga", "quadrupole_coupling_size_MHz": 12.8, "highest_NQR_line_MHz": 6.4}, "Sn": {"Vzz_1e21_V_per_m2": 13.6, "asymmetry": 0.03}}}, "structure": {"cell": {"a": 7.272, "c": 3.578}, "sites": [["Ti", "3f", 0.3896, 0, 0], ["Ti", "3g", 0.7528, 0, 0.5], ["Ga", "1a", 0, 0, 0], ["Sn", "2d", "1/3", "2/3", 0.5]], "relaxed_in": "r²SCAN", "starting_structure": "a calculated one from the Alexandria database"}, "ground_state": {"method": "r²SCAN", "program": "dft", "energy_above_hull_meV_per_atom": 52, "magnetic_order": "antiferromagnetic"}, "notes_on_the_results": {"notes": ["By Löwdin's projections, Ga's p orbital along the axis of Vzz holds 0.94 electrons, and the two across it 1.03 each on average. These counts move charge from anions to cations, so they compare only between sites with like neighbours, and to about 0.03 electron. In our tests an imbalance of under 0.2 electron followed the gradient poorly.", "At Ti1, Ti2 and Sn, a coarser mesh of k-points may change the gradient by up to a quarter, or by 0.04 × 10²¹ V/m² where it is small.", "The gradients are those of the magnetic state, whose order, uneven filling of the orbitals or slight distortion can give a site a gradient or an asymmetry that the structure's symmetry forbids. Where it makes a site's atoms differ, the largest is given. Vzz runs from +2.18 to +2.53 at Ti1 and from −1.41 to −1.08 at Ti2. An NQR line leaves out the hyperfine field of that order, which would split it.", "The remaining notes are on the crystal's structure and ground state.", "Only some starts reach its moments, and DFT often gives such a metal moments that the real one lacks, so this one's may not be real.", "In its magnetic order, a distortion strains the crystal by up to 0.3% and shifts atoms by up to 0.01 Å, which is averaged out in the structure that is given."]}, "run_times": {"this_property": ["r²SCAN single point with electric field gradients, 2 runs (18 atoms, spin-polarised): 1.7 min (300 k-points) and 2.7 min (600 k-points) on 16 vCPUs (AMD EPYC).", "r²SCAN single point (18 atoms, 512 k-points, spin-polarised): 2.8 min on 16 vCPUs (AMD EPYC).", "Together these used 1.9 vCPU-hours."]}}